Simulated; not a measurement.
{"formula": "Sr2Bi2O2Te3", "space_group": "C2/m", "property": "infrared spectrum", "method": {"name": "r²SCAN+rVV10, from the harmonic vibrations at Γ and the Born charges, with the response to a field in r²SCAN", "program": "dft", "known_error": "In our tests of r²SCAN on 200 measured infrared and Raman lines of 41 crystals, half of the frequencies were within 1.6% and nine in ten within 7%, soft ones worst, but no intensity was compared with a measurement."}, "notes": ["By symmetry, the optical modes are 8Ag + 4Bg, seen in Raman spectra alone; and 4Au + 8Bu, seen in infrared spectra alone.", "Only a few kinds of bond are examined in naming a mode's motion, so it may also stretch others.", "The lines are at their harmonic, transverse frequencies. Stability away from Γ wasn't calculated. Intensities are areas, averaged over directions and for a mole of the formula as it's written. A relative one has the largest as 100, and is null where symmetry forbids the line. Brackets give the direction of the field that is absorbed. Only the main shares of the kinetic energy are given.", "The values leave out spin–orbit coupling.", "The remaining notes are on the crystal's structure and ground state.", "Without spin–orbit coupling, the gap in r²SCAN+rVV10 of a compound of Pb, Bi or Po can be far wider than the real one, as it is in PbTe and Bi₂Te₃.", "With spin–orbit coupling a gap in r²SCAN+rVV10 is usually too narrow, so it needn't be nearer the real one than the gap without."], "structure": {"cell": {"a": 14.221, "b": 4.276, "c": 9.644, "beta": 121.12}, "sites": [["Sr", "4i", 0.1212, 0, 0.4098], ["Bi", "4i", 0.3101, 0, 0.8599], ["O", "4i", 0.3119, 0, 0.6419], ["Te", "2a", 0, 0, 0], ["Te", "4i", 0.3726, 0, 0.2793]], "relaxed_in": "r²SCAN+rVV10", "starting_structure": "a calculated one, made by putting other elements into a structure from the Materials Project or the Crystallography Open Database and relaxing it with the learned potential PET-OMat"}, "values": {"infrared_active_lines": 12, "strongest_line_cm-1": 468, "its_intensity_km_per_mol": 1845, "total_intensity_km_per_mol": 5561, "highest_polar_longitudinal_frequency_cm-1": 533, "lines": [{"frequency_cm-1": 50, "symmetry": "Bu (⊥ b)", "relative_intensity": 9, "raman_active": false, "kinetic_energy": "Te 70%, Sr 26%"}, {"frequency_cm-1": 56, "symmetry": "Bg", "relative_intensity": null, "raman_active": true, "kinetic_energy": "Bi 64%, Te 32%", "motion": "shifts BiO groups"}, {"frequency_cm-1": 61, "symmetry": "Ag", "relative_intensity": null, "raman_active": true, "kinetic_energy": "Te 70%, Bi 21%"}, {"frequency_cm-1": 67, "symmetry": "Au (∥ b)", "relative_intensity": 55, "raman_active": false, "kinetic_energy": "Te 62%, Bi 22%, Sr 15%", "motion": "stretches Bi–Te"}, {"frequency_cm-1": 69, "symmetry": "Ag", "relative_intensity": null, "raman_active": true, "kinetic_energy": "Te 55%, Bi 38%"}, {"frequency_cm-1": 75, "symmetry": "Au (∥ b)", "relative_intensity": 4, "raman_active": false, "kinetic_energy": "Sr 59%, Bi 35%"}, {"frequency_cm-1": 79, "symmetry": "Ag", "relative_intensity": null, "raman_active": true, "kinetic_energy": "Bi 80%", "motion": "shifts BiO groups"}, {"frequency_cm-1": 81, "symmetry": "Bu (⊥ b)", "relative_intensity": 6, "raman_active": false, "kinetic_energy": "Te 61%, Bi 25%", "motion": "stretches Bi–Te"}, {"frequency_cm-1": 91, "symmetry": "Bg", "relative_intensity": null, "raman_active": true, "kinetic_energy": "Te 66%, Bi 26%", "motion": "stretches Bi–Te"}, {"frequency_cm-1": 91, "symmetry": "Bu (⊥ b)", "relative_intensity": 1, "raman_active": false, "kinetic_energy": "Sr 44%, Te 39%"}, {"frequency_cm-1": 106, "symmetry": "Bu (⊥ b)", "relative_intensity": 26, "raman_active": false, "kinetic_energy": "Te 55%, Bi 39%", "motion": "stretches Bi–Te"}, {"frequency_cm-1": 108, "symmetry": "Bg", "relative_intensity": null, "raman_active": true, "kinetic_energy": "Sr 86%"}, {"frequency_cm-1": 110, "symmetry": "Au (∥ b)", "relative_intensity": 1, "raman_active": false, "kinetic_energy": "Te 98%", "motion": "stretches Bi–Te"}, {"frequency_cm-1": 113, "symmetry": "Ag", "relative_intensity": null, "raman_active": true, "kinetic_energy": "Sr 48%, Te 41%"}, {"frequency_cm-1": 124, "symmetry": "Bu (⊥ b)", "relative_intensity": 7, "raman_active": false, "kinetic_energy": "Te 94%", "motion": "stretches Bi–Te"}, {"frequency_cm-1": 142, "symmetry": "Ag", "relative_intensity": null, "raman_active": true, "kinetic_energy": "Sr 40%, Bi 37%, Te 23%", "motion": "stretches Bi–Te"}, {"frequency_cm-1": 153, "symmetry": "Bu (⊥ b)", "relative_intensity": 5, "raman_active": false, "kinetic_energy": "Sr 68%, Bi 28%"}, {"frequency_cm-1": 153, "symmetry": "Ag", "relative_intensity": null, "raman_active": true, "kinetic_energy": "Sr 89%"}, {"frequency_cm-1": 289, "symmetry": "Au (∥ b)", "relative_intensity": 45, "raman_active": false, "kinetic_energy": "O 92%", "motion": "turns BiO groups"}, {"frequency_cm-1": 302, "symmetry": "Ag", "relative_intensity": null, "raman_active": true, "kinetic_energy": "O 98%", "motion": "turns BiO groups"}, {"frequency_cm-1": 313, "symmetry": "Bg", "relative_intensity": null, "raman_active": true, "kinetic_energy": "O 97%", "motion": "turns BiO groups"}, {"frequency_cm-1": 317, "symmetry": "Bu (⊥ b)", "relative_intensity": 43, "raman_active": false, "kinetic_energy": "O 92%", "motion": "turns BiO groups"}, {"frequency_cm-1": 468, "symmetry": "Bu (⊥ b)", "relative_intensity": 100, "raman_active": false, "kinetic_energy": "O 95%", "motion": "stretches Bi–O"}, {"frequency_cm-1": 516, "symmetry": "Ag", "relative_intensity": null, "raman_active": true, "kinetic_energy": "O 95%", "motion": "stretches Bi–O"}]}, "ground_state": {"method": "r²SCAN+rVV10", "program": "dft", "energy_above_hull_meV_per_atom": 0, "magnetic_order": "none"}, "notes_on_the_results": {"notes": ["The Born charges, as means over directions and each element's atoms, are 3.06 for Sr, 5.06 for Bi, −2.79 for O and −3.56 for Te. A line's dipole needn't follow from the mean Born charges, since their principal values run from 2.42 to 3.89 for Sr, from 2.99 to 7.16 for Bi, from −3.85 to −2.17 for O and from −5.16 to −1.18 for Te."]}, "run_times": {"this_property": ["r²SCAN+rVV10 finite-difference Γ-point phonons with their ground state (9 atoms, 108 k-points): 3.8 min on 16 vCPUs (Intel Xeon).", "r²SCAN DFPT permittivity and Born charges with their ground state (9 atoms, 108 k-points, 240-point k-mesh for the density and further k-points of its own for the field's response): 2.6 min on 16 vCPUs (AMD EPYC).", "Together these used 1.7 vCPU-hours."]}}